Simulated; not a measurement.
{"material": "Ti₃Pd₅ on diamond(110)", "family": "contacts to diamond", "design": {"semiconductor": "diamond", "face": "(110)", "contact": "Ti3Pd5", "termination": null}, "name": "Ti₃Pd₅ on diamond(110)", "semiconductor": "diamond", "semiconductor_face": "(110)", "contact": "Ti3Pd5", "contact_structure": "relaxed from COD 1522190", "contact_space_group": "P4/mmm", "spin": "none, so any magnetic order is left out", "terminating_element": null, "segregated_element": null, "method": "Periodic cells of alternating semiconductor and contact, each with two interfaces and its own orientation of the contact, which takes the strain. The learned potential PET-MAD chose each cell's endings and arrangement. Our DFT code then relaxed all but the semiconductor's middle in r²SCAN (PAW, 480 eV). A barrier joins r²SCAN's Fermi level to the bulk's HSE06 band edges through the electrostatic potential in that middle, with spin–orbit coupling in the valence edge. It and the interface energy are means of the cell's two interfaces. The interface energy is against the bulk semiconductor and the strained contact, whose strain energy is the learned potential's, at the chemical potentials given, which are in the middle of any range that is left free, and against the pure element for any added atoms. That with no reservoir has each cell at the potentials that favour it least, of those that the two crystals allow. A relaxation has settled once its forces are under 0.12 eV/Å and the next step promises under 0.03 eV, or once they are under 0.35 eV/Å and two steps have gained under 0.03 eV.", "check_against_measurements": {"summary": "This method failed its comparison with measurements on such contacts. Against published hole barriers of 38 contacts on bare or terminated diamond, it was 0.62 eV off (root mean square), and 0.31 eV too high on average. The difference between two contacts or terminations was 0.66 eV off, which ties with the 0.67 eV of predicting none. Compounds and interface energies are unchecked. That comparison came before terminated faces were made to keep their order, and a rerun of most of those cases was no better. The calculated gap is 5.30 eV, against a measured 5.47 (as quoted by Baumann and Nemanich, Journal of Applied Physics 83, 2072, 1998). So these values are this method's, and aren't known to be a real contact's.", "properties": {}}, "notes": ["with one cell, the barrier is that of the arrangement found, and another search could give a different one", "every interface is clean and at 0 K; the search lets the outer 3 to 4 Å of each crystal mix, which for a reactive metal can take up most or all of the contact, as that may be only 11 Å thick", "the search is short and can miss the lowest arrangement, and the barriers have no image lowering or band bending", "the k-mesh is shifted to leave out the zone's centre, so states at a band's very edge aren't sampled; a negative barrier means that the Fermi level lies in the band, and its size is rough", "VASP supplied the band edges' small steps from the k-mesh to the true extrema, and the spin–orbit shift"], "electron_barrier_eV": 4.29, "hole_barrier_eV": 1.0, "hse06_band_gap_eV": 5.3, "interface_energy_J_per_m2": 3.35, "interface_energy_with_no_reservoir_J_per_m2": 3.73, "values_are": "means over the cells", "cells_without_a_result": 0, "barrier_standard_error_eV": 0.14, "barrier_standard_error_is": "from the 0.14 eV by which such a contact's cells usually scatter", "chemical_potentials_against_the_elements_eV": {"C": 0.0, "Ti": -0.86, "Pd": -0.51}, "cells": [{"contact_face": "(001)", "contact_strains_percent": [3.1, -2.8], "area_angstrom2": 53.8, "formula": "C168Pd45Ti30", "electron_barrier_eV": 4.29, "hole_barrier_eV": 1.0, "interface_energy_J_per_m2": 3.35, "k_mesh": [4, 4, 1], "largest_force_eV_per_angstrom": 0.209, "relaxation_settled": true, "thickest_mixed_layer_angstrom": 0.0, "contact_atoms": 75, "contact_atoms_over_3.6_angstrom_from_the_semiconductors": 55, "structure_from_the_learned_potential": {"lattice_angstrom": [[0.0, 7.121, 0.0], [-7.553, 0.0, 0.0], [-2.958, -1.126, 39.863]], "species": ["Pd", "Pd", "Pd", "Pd", "Pd", "Pd", "Pd", "Pd", "Pd", "Pd", "Ti", "Ti", "Ti", "Ti", "Ti", "C", "C", "C", "C", "C", "C", "C", "C", "C", "C", "C", "C", "C", "C", "C", "C", "C", "C", "C", "C", "C", "C", "C", "C", "C", "C", "C", "C", "C", "C", "C", "C", "C", "C", "C", "C", "C", "C", "C", "C", "C", "C", "C", "C", "C", "C", "C", "C", "C", "C", "C", "C", "C", "C", "C", "C", "C", "C", "C", "C", "C", "C", "C", "C", "C", "C", "C", "C", "C", "C", "C", "C", "C", "C", "C", "C", "C", "C", "C", "C", "C", "C", "C", "C", "C", "C", "C", "C", "C", "C", "C", "C", "C", "C", "C", "C", "C", "C", "C", "C", "C", "C", "C", "C", "C", "C", "C", "C", "C", "C", "C", "C", "C", "C", "C", "C", "C", "C", "C", "C", "C", "C", "C", "C", "C", "C", "C", "C", "C", "C", "C", "C", "C", "C", "C", "C", "C", "C", "C", "C", "C", "C", "C", "C", "C", "C", "C", "C", "C", "C", "C", "C", "C", "C", "C", "C", "C", "C", "C", "C", "C", "C", "C", "C", "C", "C", "C", "C", "Ti", "Ti", "Ti", "Ti", "Ti", "Pd", "Pd", "Pd", "Pd", "Pd", "Pd", "Pd", "Pd", "Pd", "Pd", "Ti", "Ti", "Ti", "Ti", "Ti", "Pd", "Pd", "Pd", "Pd", "Pd", "Pd", "Pd", "Pd", "Pd", "Pd", "Ti", "Ti", "Ti", "Ti", "Ti", "Pd", "Pd", "Pd", "Pd", "Pd", "Ti", "Ti", "Ti", "Ti", "Ti", "Pd", "Pd", "Pd", "Pd", "Pd", "Pd", "Pd", "Pd", "Pd", "Pd", "Ti", "Ti", "Ti", "Ti", "Ti"], "cartesian_positions_angstrom": [[-2.618, 1.147, -14.133], [-6.999, 2.704, -14.102], [-5.748, 6.844, -14.096], [-4.122, 3.917, -14.081], [-0.947, 5.432, -14.069], [-0.435, 0.652, -12.584], [-3.48, 6.092, -12.515], [-4.744, 1.698, -12.492], [-1.81, 3.312, -12.495], [-6.133, 4.739, -12.299], [-1.126, 5.63, -11.291], [-6.967, 2.609, -11.235], [-5.98, 6.975, -11.083], [-2.521, 1.068, -11.052], [-3.928, 3.752, -10.957], [-2.484, 6.223, -9.484], [-5.056, 2.641, -9.46], [-3.762, 5.359, -9.464], [-1.285, 1.827, -9.449], [-3.778, 1.806, -9.434], [-6.293, 1.756, -9.426], [-7.521, 6.19, -9.429], [-2.551, 2.661, -9.421], [-5.024, 6.194, -9.405], [-6.279, 5.395, -9.386], [-0.024, 2.64, -9.364], [-1.24, 5.351, -9.356], [-6.292, 4.422, -8.209], [-1.266, 0.888, -8.202], [-2.51, 0.007, -8.208], [0.001, 0.021, -8.197], [-3.783, 0.871, -8.193], [-5.039, 3.559, -8.195], [-3.769, 4.45, -8.19], [-2.521, 3.574, -8.184], [-6.292, 0.877, -8.179], [0.0, 3.561, -8.175], [-5.036, -0.003, -8.167], [-1.258, 4.434, -8.17], [-0.003, 6.228, -6.931], [-6.296, 5.341, -6.93], [-1.266, 1.783, -6.928], [-2.511, 6.228, -6.937], [-2.526, 2.666, -6.924], [-3.77, 5.344, -6.922], [-6.293, 1.783, -6.92], [-3.779, 1.775, -6.928], [-5.036, 2.669, -6.924], [-5.034, 6.222, -6.914], [-1.26, 5.333, -6.914], [-7.554, 2.665, -6.919], [-7.559, -0.001, -5.669], [-6.3, 4.453, -5.667], [-2.515, -0.006, -5.675], [-2.522, 3.56, -5.668], [-6.297, 0.887, -5.666], [-1.263, 0.891, -5.67], [-5.045, 3.558, -5.661], [-3.784, 4.444, -5.668], [-0.001, 3.555, -5.665], [-3.77, 0.885, -5.666], [-5.034, 0.001, -5.665], [-1.26, 4.449, -5.656], [0.002, 6.234, -4.407], [-7.557, 2.673, -4.405], [-5.035, 2.664, -4.404], [-2.522, 6.231, -4.409], [-3.779, 5.336, -4.41], [-2.521, 2.67, -4.408], [-6.3, 1.781, -4.406], [-5.034, 6.234, -4.409], [-3.776, 1.776, -4.41], [-6.293, 5.343, -4.406], [-1.261, 1.781, -4.408], [-1.258, 5.344, -4.404], [0.0, 0.0, -3.147], [-1.259, 4.451, -3.147], [0.0, 3.561, -3.147], [-1.259, 0.89, -3.147], [-5.036, 0.0, -3.147], [-6.294, 4.451, -3.147], [-5.036, 3.561, -3.147], [-6.294, 0.89, -3.147], [-2.518, 0.0, -3.147], [-3.777, 4.451, -3.147], [-2.518, 3.561, -3.147], [-3.777, 0.89, -3.147], [-6.294, 1.78, -1.888], [0.0, 6.231, -1.888], [-6.294, 5.341, -1.888], [0.0, 2.67, -1.888], [-3.777, 1.78, -1.888], [-5.036, 6.231, -1.888], [-3.777, 5.341, -1.888], [-5.036, 2.67, -1.888], [-1.259, 1.78, -1.888], [-2.518, 6.231, -1.888], [-1.259, 5.341, -1.888], [-2.518, 2.67, -1.888], [-5.036, 3.561, -0.629], [-6.294, 0.89, -0.629], [-5.036, 0.0, -0.629], [-6.294, 4.451, -0.629], [-2.518, 3.561, -0.629], [-3.777, 0.89, -0.629], [-2.518, 0.0, -0.629], [-3.777, 4.451, -0.629], [0.0, 3.561, -0.629], [-1.259, 0.89, -0.629], [0.0, 0.0, -0.629], [-1.259, 4.451, -0.629], [-3.777, 5.341, 0.629], [-5.036, 2.67, 0.629], [-3.777, 1.78, 0.629], [-5.036, 6.231, 0.629], [-1.259, 5.341, 0.629], [-2.518, 2.67, 0.629], [-1.259, 1.78, 0.629], [-2.518, 6.231, 0.629], [-6.294, 5.341, 0.629], [-7.553, 2.67, 0.629], [-6.294, 1.78, 0.629], [-7.553, 6.231, 0.629], [-2.518, 0.0, 1.888], [-3.777, 4.451, 1.888], [-2.518, 3.561, 1.888], [-3.777, 0.89, 1.888], [0.0, 0.0, 1.888], [-1.259, 4.451, 1.888], [0.0, 3.561, 1.888], [-1.259, 0.89, 1.888], [-5.036, 0.0, 1.888], [-6.294, 4.451, 1.888], [-5.036, 3.561, 1.888], [-6.294, 0.89, 1.888], [-1.259, 1.78, 3.147], [-2.518, 6.231, 3.147], [-1.259, 5.341, 3.147], [-2.518, 2.67, 3.147], [-6.294, 1.78, 3.147], [-7.553, 6.231, 3.147], [-6.294, 5.341, 3.147], [-7.553, 2.67, 3.147], [-3.777, 1.78, 3.147], [-5.036, 6.231, 3.147], [-3.777, 5.341, 3.147], [-5.036, 2.67, 3.147], [-3.78, 4.455, 4.401], [-6.29, 0.892, 4.404], [-1.261, 4.446, 4.405], [-5.031, 0.004, 4.401], [-3.771, 0.892, 4.407], [-2.514, -0.001, 4.409], [-7.555, 3.558, 4.402], [-1.256, 0.886, 4.412], [-7.547, 7.122, 4.41], [-6.294, 4.444, 4.409], [-5.033, 3.556, 4.411], [-2.524, 3.562, 4.417], [-7.562, 2.667, 5.656], [-3.773, 5.354, 5.66], [-6.299, 1.794, 5.673], [-2.503, 6.207, 5.674], [-5.025, 6.233, 5.662], [-1.249, 5.339, 5.674], [-1.256, 1.792, 5.671], [-5.029, 2.649, 5.683], [-7.533, 6.226, 5.678], [-3.76, 1.782, 5.684], [-2.516, 2.663, 5.69], [-6.28, 5.37, 5.688], [-3.791, 4.434, 6.846], [-5.006, 0.037, 6.861], [-6.31, 4.399, 6.87], [-0.009, 3.596, 6.887], [-2.484, 0.007, 6.906], [-5.071, 3.603, 6.914], [-6.291, 0.915, 6.917], [-1.255, 0.861, 6.912], [-3.743, 0.851, 6.928], [-1.271, 4.43, 6.946], [-7.528, 0.024, 6.943], [-2.548, 3.566, 6.969], [-1.146, 6.016, 8.453], [-2.516, 1.588, 8.526], [-6.63, 2.783, 8.557], [-5.746, 7.096, 8.709], [-3.936, 4.123, 8.78], [-6.471, 4.978, 9.834], [-0.337, 0.939, 9.977], [-3.285, 6.442, 9.983], [-1.575, 3.67, 10.008], [-4.644, 1.937, 10.041], [-4.114, 4.286, 11.544], [-0.965, 5.846, 11.562], [-5.633, 7.049, 11.588], [-6.867, 2.868, 11.591], [-2.464, 1.487, 11.609], [-1.738, 3.624, 12.874], [-0.231, 0.769, 12.971], [-6.303, 5.001, 12.958], [-4.75, 2.14, 12.964], [-3.272, 6.442, 12.898], [-1.02, 5.74, 14.285], [-7.077, 2.893, 14.305], [-5.506, 0.024, 14.302], [-3.992, 4.303, 14.274], [-2.486, 1.466, 14.309], [-1.757, 3.607, 15.879], [-0.213, 0.732, 15.879], [-6.278, 5.02, 15.872], [-4.788, 2.181, 15.869], [-3.261, 6.445, 15.874], [-0.987, 5.728, 17.089], [-7.053, 2.886, 17.097], [-5.516, 0.039, 17.105], [-4.02, 4.309, 17.075], [-2.505, 1.457, 17.08], [-1.808, 3.608, 18.67], [-0.257, 0.738, 18.672], [-6.246, 5.009, 18.673], [-4.774, 2.2, 18.672], [-3.23, 6.417, 18.672], [-0.978, 5.724, 20.248], [-7.044, 2.878, 20.243], [-5.526, 0.036, 20.256], [-4.017, 4.311, 20.265], [-2.516, 1.457, 20.243], [-1.752, 3.599, 21.476], [-0.262, 0.762, 21.466], [-6.28, 5.005, 21.464], [-4.771, 2.172, 21.471], [-3.238, 6.436, 21.477], [-0.952, 5.729, 23.048], [-7.011, 2.874, 23.061], [-5.544, 0.024, 23.032], [-4.044, 4.318, 23.068], [-2.526, 1.468, 23.044], [-1.732, 3.611, 24.368], [-0.252, 0.724, 24.382], [-6.29, 4.992, 24.471], [-4.765, 2.169, 24.431], [-3.279, 6.47, 24.379]]}, "structure_relaxed_in_r2scan": {"lattice_angstrom": [[0.0, 7.121, 0.0], [-7.553, 0.0, 0.0], [-2.943, -1.074, 39.695]], "species": ["Pd", "Pd", "Pd", "Pd", "Pd", "Pd", "Pd", "Pd", "Pd", "Pd", "Ti", "Ti", "Ti", "Ti", "Ti", "C", "C", "C", "C", "C", "C", "C", "C", "C", "C", "C", "C", "C", "C", "C", "C", "C", "C", "C", "C", "C", "C", "C", "C", "C", "C", "C", "C", "C", "C", "C", "C", "C", "C", "C", "C", "C", "C", "C", "C", "C", "C", "C", "C", "C", "C", "C", "C", "C", "C", "C", "C", "C", "C", "C", "C", "C", "C", "C", "C", "C", "C", "C", "C", "C", "C", "C", "C", "C", "C", "C", "C", "C", "C", "C", "C", "C", "C", "C", "C", "C", "C", "C", "C", "C", "C", "C", "C", "C", "C", "C", "C", "C", "C", "C", "C", "C", "C", "C", "C", "C", "C", "C", "C", "C", "C", "C", "C", "C", "C", "C", "C", "C", "C", "C", "C", "C", "C", "C", "C", "C", "C", "C", "C", "C", "C", "C", "C", "C", "C", "C", "C", "C", "C", "C", "C", "C", "C", "C", "C", "C", "C", "C", "C", "C", "C", "C", "C", "C", "C", "C", "C", "C", "C", "C", "C", "C", "C", "C", "C", "C", "C", "C", "C", "C", "C", "C", "C", "Ti", "Ti", "Ti", "Ti", "Ti", "Pd", "Pd", "Pd", "Pd", "Pd", "Pd", "Pd", "Pd", "Pd", "Pd", "Ti", "Ti", "Ti", "Ti", "Ti", "Pd", "Pd", "Pd", "Pd", "Pd", "Pd", "Pd", "Pd", "Pd", "Pd", "Ti", "Ti", "Ti", "Ti", "Ti", "Pd", "Pd", "Pd", "Pd", "Pd", "Ti", "Ti", "Ti", "Ti", "Ti", "Pd", "Pd", "Pd", "Pd", "Pd", "Pd", "Pd", "Pd", "Pd", "Pd", "Ti", "Ti", "Ti", "Ti", "Ti"], "cartesian_positions_angstrom": [[-2.587, 1.108, -14.086], [-6.985, 2.705, -13.999], [-5.769, 6.855, -14.018], [-4.179, 3.926, -13.995], [-0.93, 5.408, -13.998], [-0.465, 0.657, -12.508], [-3.414, 6.055, -12.489], [-4.666, 1.656, -12.446], [-1.844, 3.287, -12.452], [-6.158, 4.82, -12.21], [-1.056, 5.519, -11.278], [-6.869, 2.659, -11.244], [-6.002, 7.062, -10.984], [-2.51, 1.005, -10.934], [-3.951, 3.725, -10.91], [-2.486, 6.221, -9.473], [-5.076, 2.64, -9.43], [-3.757, 5.359, -9.465], [-1.271, 1.823, -9.41], [-3.801, 1.817, -9.43], [-6.304, 1.759, -9.418], [-7.521, 6.21, -9.401], [-2.541, 2.656, -9.427], [-5.013, 6.187, -9.397], [-6.287, 5.397, -9.383], [-0.024, 2.629, -9.37], [-1.24, 5.371, -9.345], [-6.294, 4.422, -8.21], [-1.263, 0.889, -8.194], [-2.514, 0.012, -8.208], [0.0, 0.018, -8.19], [-3.783, 0.879, -8.192], [-5.042, 3.562, -8.196], [-3.773, 4.453, -8.195], [-2.521, 3.578, -8.19], [-6.297, 0.876, -8.177], [-0.0, 3.56, -8.185], [-5.034, 0.003, -8.176], [-1.255, 4.436, -8.181], [-0.004, 6.234, -6.922], [-6.298, 5.347, -6.932], [-1.262, 1.784, -6.925], [-2.515, 6.228, -6.934], [-2.521, 2.67, -6.927], [-3.775, 5.344, -6.927], [-6.292, 1.782, -6.917], [-3.778, 1.78, -6.926], [-5.035, 2.671, -6.924], [-5.034, 6.228, -6.918], [-1.258, 5.337, -6.917], [-7.552, 2.667, -6.917], [-7.552, 0.001, -5.66], [-6.296, 4.451, -5.669], [-2.518, 0.002, -5.672], [-2.518, 3.563, -5.663], [-6.292, 0.888, -5.662], [-1.259, 0.889, -5.669], [-5.037, 3.563, -5.667], [-3.777, 4.451, -5.668], [0.001, 3.561, -5.665], [-3.776, 0.891, -5.662], [-5.033, 0.0, -5.662], [-1.258, 4.45, -5.659], [0.0, 6.227, -4.404], [-7.554, 2.673, -4.406], [-5.038, 2.672, -4.407], [-2.52, 6.233, -4.409], [-3.775, 5.34, -4.408], [-2.514, 2.669, -4.406], [-6.297, 1.781, -4.405], [-5.031, 6.232, -4.406], [-3.776, 1.785, -4.404], [-6.29, 5.343, -4.407], [-1.256, 1.778, -4.408], [-1.263, 5.342, -4.404], [0.0, 0.0, -3.147], [-1.259, 4.451, -3.147], [0.0, 3.561, -3.147], [-1.259, 0.89, -3.147], [-5.036, 0.0, -3.147], [-6.294, 4.451, -3.147], [-5.036, 3.561, -3.147], [-6.294, 0.89, -3.147], [-2.518, 0.0, -3.147], [-3.777, 4.451, -3.147], [-2.518, 3.561, -3.147], [-3.777, 0.89, -3.147], [-6.294, 1.78, -1.888], [0.0, 6.231, -1.888], [-6.294, 5.341, -1.888], [0.0, 2.67, -1.888], [-3.777, 1.78, -1.888], [-5.036, 6.231, -1.888], [-3.777, 5.341, -1.888], [-5.036, 2.67, -1.888], [-1.259, 1.78, -1.888], [-2.518, 6.231, -1.888], [-1.259, 5.341, -1.888], [-2.518, 2.67, -1.888], [-5.036, 3.561, -0.629], [-6.294, 0.89, -0.629], [-5.036, 0.0, -0.629], [-6.294, 4.451, -0.629], [-2.518, 3.561, -0.629], [-3.777, 0.89, -0.629], [-2.518, 0.0, -0.629], [-3.777, 4.451, -0.629], [0.0, 3.561, -0.629], [-1.259, 0.89, -0.629], [0.0, 0.0, -0.629], [-1.259, 4.451, -0.629], [-3.777, 5.341, 0.629], [-5.036, 2.67, 0.629], [-3.777, 1.78, 0.629], [-5.036, 6.231, 0.629], [-1.259, 5.341, 0.629], [-2.518, 2.67, 0.629], [-1.259, 1.78, 0.629], [-2.518, 6.231, 0.629], [-6.294, 5.341, 0.629], [-7.553, 2.67, 0.629], [-6.294, 1.78, 0.629], [-7.553, 6.231, 0.629], [-2.518, 0.0, 1.888], [-3.777, 4.451, 1.888], [-2.518, 3.561, 1.888], [-3.777, 0.89, 1.888], [0.0, 0.0, 1.888], [-1.259, 4.451, 1.888], [0.0, 3.561, 1.888], [-1.259, 0.89, 1.888], [-5.036, 0.0, 1.888], [-6.294, 4.451, 1.888], [-5.036, 3.561, 1.888], [-6.294, 0.89, 1.888], [-1.259, 1.78, 3.147], [-2.518, 6.231, 3.147], [-1.259, 5.341, 3.147], [-2.518, 2.67, 3.147], [-6.294, 1.78, 3.147], [-7.553, 6.231, 3.147], [-6.294, 5.341, 3.147], [-7.553, 2.67, 3.147], [-3.777, 1.78, 3.147], [-5.036, 6.231, 3.147], [-3.777, 5.341, 3.147], [-5.036, 2.67, 3.147], [-3.776, 4.451, 4.401], [-6.293, 0.888, 4.402], [-1.261, 4.451, 4.409], [-5.036, -0.0, 4.399], [-3.778, 0.888, 4.404], [-2.519, 0.004, 4.408], [-7.558, 3.563, 4.4], [-1.259, 0.888, 4.41], [-7.551, 7.124, 4.404], [-6.298, 4.446, 4.412], [-5.036, 3.562, 4.408], [-2.517, 3.562, 4.413], [-7.556, 2.668, 5.658], [-3.778, 5.356, 5.663], [-6.293, 1.795, 5.659], [-2.514, 6.216, 5.67], [-5.034, 6.23, 5.67], [-1.262, 5.342, 5.677], [-1.254, 1.793, 5.672], [-5.035, 2.651, 5.672], [-7.546, 6.232, 5.675], [-3.773, 1.779, 5.675], [-2.525, 2.658, 5.688], [-6.295, 5.371, 5.69], [-3.798, 4.419, 6.827], [-5.015, 0.042, 6.854], [-6.303, 4.394, 6.862], [-0.024, 3.606, 6.877], [-2.497, 0.016, 6.909], [-5.071, 3.581, 6.88], [-6.289, 0.912, 6.899], [-1.237, 0.855, 6.91], [-3.767, 0.847, 6.892], [-1.279, 4.434, 6.946], [-7.517, 0.03, 6.911], [-2.55, 3.572, 6.954], [-1.102, 6.064, 8.394], [-2.531, 1.663, 8.416], [-6.598, 2.724, 8.466], [-5.75, 7.118, 8.722], [-4.0, 4.267, 8.76], [-6.45, 4.962, 9.704], [-0.382, 1.003, 9.928], [-3.211, 6.486, 9.935], [-1.646, 3.732, 9.974], [-4.586, 1.995, 9.982], [-4.122, 4.362, 11.483], [-0.876, 5.856, 11.487], [-5.616, 7.077, 11.488], [-6.836, 2.922, 11.498], [-2.464, 1.546, 11.562], [-1.717, 3.677, 12.783], [-0.225, 0.812, 12.885], [-6.288, 5.047, 12.916], [-4.745, 2.18, 12.884], [-3.243, 6.49, 12.798], [-1.024, 5.807, 14.216], [-7.071, 2.927, 14.222], [-5.474, 0.051, 14.227], [-3.938, 4.327, 14.204], [-2.484, 1.519, 14.261], [-1.696, 3.654, 15.828], [-0.184, 0.772, 15.827], [-6.269, 5.052, 15.806], [-4.814, 2.23, 15.798], [-3.257, 6.488, 15.818], [-0.958, 5.768, 17.036], [-7.028, 2.925, 17.053], [-5.518, 0.088, 17.039], [-3.973, 4.344, 16.978], [-2.512, 1.503, 16.97], [-1.864, 3.611, 18.599], [-0.506, 0.825, 18.591], [-5.999, 5.025, 18.579], [-4.629, 2.233, 18.584], [-3.244, 6.485, 18.596], [-0.945, 5.757, 20.148], [-7.022, 2.913, 20.116], [-5.536, 0.082, 20.166], [-3.976, 4.353, 20.199], [-2.527, 1.499, 20.199], [-1.705, 3.641, 21.393], [-0.26, 0.819, 21.357], [-6.275, 5.032, 21.33], [-4.776, 2.209, 21.353], [-3.204, 6.462, 21.391], [-0.908, 5.777, 22.951], [-6.969, 2.902, 22.974], [-5.528, 0.05, 22.902], [-4.047, 4.354, 22.976], [-2.547, 1.526, 22.962], [-1.705, 3.656, 24.266], [-0.219, 0.77, 24.297], [-6.275, 5.024, 24.399], [-4.76, 2.206, 24.388], [-3.255, 6.514, 24.29]]}}], "notes_on_the_results": {"notes": ["the search could add or remove atoms at the chemical potentials given, as if from a reservoir, and the interface energy includes what that gained; had the two crystals been their only source, with pure elements left over, the same cells would give 3.73 J/m², or less if those elements reacted in turn"]}, "run_times": ["structure search with the learned potential PET-MAD (243 atoms): 1,417 s on 16 vCPUs (AMD EPYC).", "r²SCAN relaxation in our DFT code (243 atoms): 1,194 s on 16 vCPUs (Intel Xeon).", "r²SCAN single point in our DFT code (243 atoms): 1,171 s on 16 vCPUs (AMD EPYC)."]}